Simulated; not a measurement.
{"what": "Modifying a surface, as before an etch: H replaced by I, on Si₀.₅Ge₀.₅(100)-(2×1), with one H on each dimer atom", "coverage": "8 exchanges in the cell, which is 6.5 per nm², or 1 for each (1×1) cell of the unreconstructed face", "series": "The coverage changes, through 1, 2, 4, 6 and 8 in the cell.", "method": "Plane-wave PAW DFT in our DFT code, with a smooth cutoff centred on 570 eV, a Γ-centred 3×3 mesh, a dipole correction, and Gaussian smearing of 0.02 eV, extrapolated to zero. Slabs and gases were relaxed in r²SCAN+rVV10. RPBE, rev-vdW-DF2 and HSE06 are single points on the r²SCAN+rVV10 structures and lattice, and of those only rev-vdW-DF2 has dispersion. The cell keeps the untreated lattice, so a modified layer can be strained. Energies have no zero-point, thermal or spin–orbit terms, and none is a barrier. Each slab's energy had a search for lower electronic states, spin-polarised ones included (a lighter one in HSE06). Each gas is the lowest of a few shapes, in each functional's own lowest spin, which needn't be the measured ground state.", "starting_surface": "Ge₂₈H₂₄Si₂₈, over 122.5 Å². The slab was cut from the bulk crystal, with 7 atomic layers and an H-capped back. The lowest 2 layers and their H are held. The alloy is one random arrangement, with each layer half Ge and every dimer Si–Ge, whereas Ge gathers at a real face.", "search": "Basin hopping with short anneals, on the learned potentials PET-MAD-XS and PET-MAD-S (1.6), which have no spin, tried 6,063 structures, with the added atoms on the surface, in its bonds and beneath it. The surface's own atoms could move, but none was added or lost beyond the exchange, which fixes only the net composition. A structure didn't count if a molecule had come off (but for a hydride that hydrogen bonds hold), if two like added atoms had bonded, if one lay among the held atoms, or if it stood over 6 Å above the starting top. Nor did a plain overlayer beneath which Si and Ge had changed places, though in r²SCAN+rVV10 two such exchanges together lowered the bare face's mean reaction energies with H, F, Cl and Br by 1 to 14% (0.06 to 0.77 eV a cell). DFT calculated 7 of them and relaxed 2, with PET-MAD-S choosing the optimiser's steps. The lowest in this cell needn't be the real surface's form, nor one that it can reach.", "known_errors": "This kind's check against measurements passed for structures, and missed for energies and levels. In r²SCAN+rVV10, 25 bond lengths of adatoms on metals, Si and Ge were off by a mean 1.3% (0.03 Å), and the commonest site was right in all 30 layers, though for I on Ni(100) the lowest structure was a rebuilt one, and not the measured overlayer. It overbound H, O, Cl and I on metals by a mean 12% of the bond to the free atom (0.41 eV in 14 cases, against a mark of 8%), and by 28% in the four with a halogen. On those 14, rev-vdW-DF2 erred by 12% and RPBE by 5%. They take the lowest calculated coverage, which can be below the measured one. In r²SCAN+rVV10, eight changes of a work function, ionisation energy or electron affinity were off by a mean 38% (0.51 eV, against a mark of 25%), and 11 of 12 measured signs were right. The largest error was 87% (2.6 eV), for O on diamond, where the search found a rebuilt layer that the real surface needn't have. No binding energy was checked on a semiconductor. Against nine measured enthalpies of reactions among main-group gases, the bare electronic energies were off by a mean 2% (0.16 eV) in r²SCAN+rVV10, 8% in RPBE, 5% in rev-vdW-DF2 and 2% in HSE06. Against four of tungsten's fluorides, which also lack spin–orbit coupling, r²SCAN+rVV10 overbound by a mean 7% (0.9 eV). Removal energies haven't been checked against measurements, and aren't etch rates. They can jump by several eV between coverages, with how well the hole heals. Of about 1,600 whose remaining atoms another calculation also reached, a fifth were over 10% lower with the rest in its lowest known form. RPBE's removal energies can be far below the others'. In one test each on Si, TiN and HfO₂, relaxing the slabs in RPBE at its own volume raised them by 1, 5 and 19% (up to 0.65 eV), which closed under a fifth of that difference. A second search, twice as hard and from another seed, ended over 0.05 eV a cell above or below the first in 3 of 78 plain overlayers, and in 33 of 76 rebuilt layers. Those 33 differed by a median 3% of the mean reaction energy (0.04 eV), and four by over 10%. On the same structures and one k-point, VASP differed from our DFT code by a mean 0.7% in both 173 reaction energies (0.01 eV) and 100 removal energies (0.03 eV).", "lowest_structure_in_r²SCAN+rVV10": "The added atoms lie on the surface, and break none of its back bonds.", "reaction_energies_eV (negative is downhill)": [{"reaction": "H(surface) + HI(g) → I(surface) + H₂(g)", "mean_from_the_starting_surface": {"r²SCAN+rVV10": -0.85, "RPBE": -0.46, "rev-vdW-DF2": -0.86, "HSE06": -0.56}, "methods_on_its_sign": "they agree", "mean_from_6_to_8_in_the_cell": {"r²SCAN+rVV10": -0.62, "RPBE": -0.03, "rev-vdW-DF2": -0.61, "HSE06": -0.24}}, {"reaction": "H(surface) + 1/2 I₂(g) → I(surface) + 1/2 H₂(g)", "mean_from_the_starting_surface": {"r²SCAN+rVV10": -0.9, "RPBE": -0.5, "rev-vdW-DF2": -0.87, "HSE06": -0.64}, "methods_on_its_sign": "they agree"}], "taking_off_an_atom": {"about": "The energy to take one atom of the surface into the gas, alone or with ligands from within 5 Å. PET-MAD-S ranked up to 12 unlike atoms that have enough within that reach, mostly with only their own and the nearest others, and DFT relaxed what the easiest of those left behind. That had no further search, so each value is an upper bound on its reaction's energy in this cell. A lone atom was taken from a modified site. Bonds and moves are net changes, since a like atom can drop into the hole. Only these products were tried.", "from_this_surface": [{"leaves_as": "SiI(g)", "its_unpaired_electrons_in_r²SCAN+rVV10": 1, "energy_eV": {"r²SCAN+rVV10": 5.37, "RPBE": 3.48, "rev-vdW-DF2": 4.65, "HSE06": 4.85}, "methods_on_the_sign": "they agree", "bonds_cut": {"Ge–Si": 3}, "its_ligands": "It had 1 of its 1 ligand already.", "atoms_tried": 7, "largest_move_of_the_rest_Å": 0.59}, {"leaves_as": "GeI(g)", "its_unpaired_electrons_in_r²SCAN+rVV10": 1, "energy_eV": {"r²SCAN+rVV10": 4.98, "RPBE": 3.21, "rev-vdW-DF2": 4.31, "HSE06": 4.5}, "methods_on_the_sign": "they agree", "bonds_cut": {"Ge–Ge": 2, "Ge–Si": 1}, "its_ligands": "It had 1 of its 1 ligand already.", "atoms_tried": 6, "largest_move_of_the_rest_Å": 0.57}, {"leaves_as": "SiI₄(g)", "its_unpaired_electrons_in_r²SCAN+rVV10": 0, "energy_eV": {"r²SCAN+rVV10": 4.49, "RPBE": 1.4, "rev-vdW-DF2": 3.59, "HSE06": 3.3}, "methods_on_the_sign": "they agree", "bonds_cut": {"Ge–Si": 3, "Ge–I": 3}, "its_ligands": "It had 1 of its 4 ligands, and took 3 from other atoms.", "atoms_tried": 4, "largest_move_of_the_rest_Å": 1.01}, {"leaves_as": "GeI₄(g)", "its_unpaired_electrons_in_r²SCAN+rVV10": 0, "energy_eV": {"r²SCAN+rVV10": 6.2, "RPBE": 3.15, "rev-vdW-DF2": 5.22, "HSE06": 5.14}, "methods_on_the_sign": "they agree", "bonds_cut": {"Ge–Ge": 2, "Ge–Si": 1, "Si–I": 2, "Ge–I": 1}, "net_bonds_gained_by_the_rest": {"Ge–I": 1}, "its_ligands": "It had 1 of its 4 ligands, and took 3 from other atoms.", "atoms_tried": 4, "largest_move_of_the_rest_Å": 1.75}], "from_the_starting_surface": [{"leaves_as": "SiH(g)", "its_unpaired_electrons_in_r²SCAN+rVV10": 1, "energy_eV": {"r²SCAN+rVV10": 6.18, "RPBE": 5.19, "rev-vdW-DF2": 5.57, "HSE06": 5.98}, "methods_on_the_sign": "they agree", "bonds_cut": {"Ge–Si": 2, "Si–Si": 1, "Si–H": 1, "Ge–H": 1}, "net_bonds_gained_by_the_rest": {"Si–H": 1}, "its_ligands": "It had 1 of its 1 ligand, but by the net change it left 1 of those behind, and took 1 from other atoms.", "atoms_tried": 10, "largest_move_of_the_rest_Å": 1.93}, {"leaves_as": "GeH(g)", "its_unpaired_electrons_in_r²SCAN+rVV10": 1, "energy_eV": {"r²SCAN+rVV10": 5.93, "RPBE": 4.78, "rev-vdW-DF2": 5.34, "HSE06": 5.79}, "methods_on_the_sign": "they agree", "bonds_cut": {"Ge–Ge": 2, "Ge–Si": 1}, "its_ligands": "It had 1 of its 1 ligand already.", "atoms_tried": 10, "largest_move_of_the_rest_Å": 1.14, "with_the_rest_in_its_lowest_known_form": {"about": "Another calculation reached a lower structure of the remaining atoms, from another starting surface on the same held atoms. Getting there from this one may take several hops, which weren't calculated.", "energy_eV": {"r²SCAN+rVV10": 5.74, "RPBE": 4.57, "rev-vdW-DF2": 5.11, "HSE06": 5.59}}}]}, "the_modified_layer": {"about": "All in r²SCAN+rVV10, as means over each group. For the surface's own atoms, two numbers are the values before and after the modification. Bonds are judged by distance. A back bond joins two of the starting surface's atoms, other than H and terminal groups, and counts as broken once it's 25% longer or another atom has gone into it. ICOHP (more negative for a stronger covalent bond, and not a bond energy) and the bond order ICOBI come from our DFT code's own, still provisional projection, and compare only between bonds of the same elements. Bader's charges are left out where their basins are in doubt. Löwdin's depend on the projection, and show only trends.", "added_atoms": [{"atoms": "4 I, bonded to 1 Ge", "height_over_those_Å": 2.52, "Bader_charge_e": -0.29, "Löwdin_charge_e": -0.06, "I–Ge": {"length_Å": 2.539, "ICOHP_eV": -5.05, "ICOBI": 0.95}}, {"atoms": "4 I, bonded to 1 Si", "height_over_those_Å": 2.08, "Bader_charge_e": -0.52, "Löwdin_charge_e": -0.03, "I–Si": {"length_Å": 2.438, "ICOHP_eV": -5.65, "ICOBI": 0.98}}], "lowest_and_highest_added_atom_over_the_starting_top_Å": [0.44, 1.13], "mean_distance_to_the_nearest_like_added_atom_Å": {"I": 3.82}, "the_surface's_atoms": [{"atoms": "4 Ge, bonded to 1 I of the added atoms", "rise_Å": 0.04, "Bader_charge_e": [0.14, 0.14], "change_of_Löwdin_charge_e": 0.04, "back_bonds_an_atom": {"before": 3.0, "kept": 3.0}, "kept_back_bonds": {"to": "Ge, Si", "length_Å": [2.431, 2.456], "ICOHP_eV": [-5.16, -4.92], "ICOBI": [0.913, 0.845]}}, {"atoms": "4 Si, bonded to 1 I of the added atoms", "rise_Å": -0.07, "Bader_charge_e": [0.86, 0.67], "change_of_Löwdin_charge_e": 0.01, "back_bonds_an_atom": {"before": 3.0, "kept": 3.0}, "kept_back_bonds": {"to": "Ge, Si", "length_Å": [2.398, 2.385], "ICOHP_eV": [-5.32, -5.3], "ICOBI": [0.924, 0.876]}}], "broken_back_bonds_in_the_cell": 0}, "levels_eV": {"about": "The edges are the highest filled and lowest empty levels on the mesh, from the vacuum over the top face. The whole slab's are often states of its untreated back, so the upper half's take only levels with a third or more of their weight above about the starting slab's middle, and can jump by 1 eV or more as a level crosses that share. They are a thin slab's, which may be surface states, and aren't the bulk's ionisation energy or electron affinity.", "edges": {"r²SCAN+rVV10": {"before": {"whole_slab": [-5.04, -3.58], "upper_half": [-5.04, -3.58]}, "after": {"whole_slab": [-5.56, -4.38], "upper_half": [-5.56, -4.38]}}, "HSE06": {"before": {"whole_slab": [-5.24, -3.4], "upper_half": [-5.24, -3.4]}, "after": {"whole_slab": [-5.83, -4.24], "upper_half": [-5.83, -4.24]}}}, "rise_of_the_vacuum_level_over_the_held_atoms'_potential": {"r²SCAN+rVV10": 0.72, "RPBE": 0.61, "rev-vdW-DF2": 0.63, "HSE06": 0.77}}, "other_structures": {"others_that_r²SCAN+rVV10_relaxed_to_within_0.01_to_0.2_eV_a_cell": 0, "some_with_other_sites_or_bonds (which needn't be the next lowest)": [{"r²SCAN+rVV10_energy_above_this_one_eV_a_cell": 0.77, "added_atoms": "4 I bonded to 1 Si; 3 I bonded to 1 Ge; 1 I bonded to 1 Ge and 1 Si. Broken bonds of the surface's own: 1."}]}, "structure": {"about": "Relaxed in r²SCAN+rVV10, in Cartesian Å, and without its 54 deepest atoms.", "cell": [[11.067, 0.0, 0.0], [0.0, 11.067, 0.0], [0.0, 0.0, 30.0]], "added": ["I 7.90 3.17 13.73", "I 2.37 8.73 13.69", "I 3.09 2.39 13.69", "I 8.65 7.98 13.68", "I 0.41 5.10 13.17", "I 5.95 10.60 13.14", "I 5.07 6.06 13.12", "I 10.56 0.54 13.05"], "others": ["Ge 7.70 3.38 11.21", "Ge 3.32 2.13 11.18", "Ge 2.19 8.94 11.17", "Ge 8.87 7.72 11.17", "Si 10.61 5.98 11.07", "Si 5.07 0.41 11.05", "Si 5.98 5.14 11.05", "Si 0.43 10.66 11.00", "Ge 6.86 1.46 9.92", "Ge 4.20 4.06 9.92", "Ge 1.32 7.00 9.91", "Si 9.75 9.59 9.89", "Ge 9.62 4.21 9.86", "Si 7.00 6.87 9.86", "Si 4.07 9.75 9.85", "Si 1.46 1.32 9.82", "Si 5.54 8.31 8.65", "Ge 8.34 11.06 8.63"]}, "run_times": ["r²SCAN+rVV10 relaxation of the starting surface in our DFT code, with other functionals' single points (80 atoms): 508 s on 16 vCPUs (AMD EPYC).", "r²SCAN+rVV10 relaxations of a gas in our DFT code, with other functionals' single points, 9 runs (2 to 5 atoms): 29 to 686 s each on 8 vCPUs (AMD EPYC).", "relaxations with the treatment undone, on the learned potential PET-MAD-S (1.6): 88 s on 16 vCPUs (AMD EPYC).", "r²SCAN+rVV10 relaxations of the surfaces that products leave behind, in our DFT code, with other functionals' single points, 3 runs (78 atoms): 1,415 to 22,505 s each on 16 vCPUs (AMD EPYC, Intel Xeon 6975P-C).", "HSE06 single points in our DFT code, from r²SCAN+rVV10's states (80 atoms): 94 s on one H200.", "HSE06 single points in our DFT code, from r²SCAN+rVV10's states, 2 runs (78 to 80 atoms): 52 to 221 s each on one H100.", "basin hopping on the learned potentials PET-MAD-XS and PET-MAD-S (1.6), 2 runs (80 atoms): 1,006 to 1,212 s each on 16 vCPUs (AMD EPYC, Intel Xeon).", "r²SCAN+rVV10 relaxations of a coverage's candidates in our DFT code, with other functionals' single points (80 atoms): 1,249 s on 16 vCPUs (AMD EPYC 9R45).", "a look for atoms to remove, on the learned potential PET-MAD-S (1.6): 58 s on 16 vCPUs (Intel Xeon)."]}